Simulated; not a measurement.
{"formula": "Mg4Sb2O9", "space_group": "P-3c1", "property": "point defect", "of": {"defect": "interstitial Sb"}, "method": {"name": "r²SCAN supercell at one k-point, searched from several starting structures in PBEsol, corrected for its size, and set against HSE06's band edges", "program": "VASP 6.6.1, with our DFT code for the band edges and the permittivity, and pydefect 0.10.1 for the correction"}, "notes": ["Charges from +5 to +1 were calculated, in a supercell of 120 atoms whose images lie 10.3 Å apart. There, at one mean-value k-point, away from Γ, VASP relaxed 19 defect structures with PBEsol, and then, with r²SCAN, the best at each charge that the defect held. A relaxation stops, often at its first step in the second functional, once it is predicted to gain under 4 meV more in the first or 8 meV in the second, and that gain is counted. One that runs out of steps may have up to 50 meV left. The size correction (after Kumagai and Oba) uses a static permittivity of 8.3 to 11.1 by axis.", "The remaining notes are on the crystal's structure and ground state.", "The gap in r²SCAN is typically 20 to 30% too narrow, by our tests."], "caution": "Some of these results are doubtful; see the notes after them.", "values": {"host_band_gap_eV": 4.82, "stable_charges": [5, 3, 1], "further_charges_may_be_stable": true, "transition_levels": [{"charges": "+5/+3", "above_valence_band_eV": 1.81, "below_conduction_band_eV": 3.01}, {"charges": "+3/+1", "above_valence_band_eV": 3.51, "below_conduction_band_eV": 1.31}], "formation_energy_with_fermi_level_at_valence_band_top_eV": {"+5": -7.28, "+4": -5.32, "+3": -3.66, "+2": -0.05, "+1": 3.36}, "formation_energy_with_fermi_level_in_mid_gap_eV": 3.58, "growth_for_these_energies": {"favours_the_defect": "most", "chemical_potentials_from_elements_at_0_K_eV": {"Sb": -0.41}, "in_equilibrium_with": ["solid MgO from the Materials Project", "solid MgSb₂O₄ from the Materials Project"]}, "opposite_growth": {"chemical_potentials_from_elements_at_0_K_eV": {"Sb": -3.17}, "in_equilibrium_with": ["O₂ gas at 1000 K and 1 bar", "solid MgO from the Materials Project"], "adds_to_formation_energy_eV": 2.76}, "capture_of_a_carrier": {"charge_before": 5, "captures": "electron", "zero_phonon_line_eV": 2.87, "relaxation_energy_eV": 0.94, "mean_phonon_energy_meV": 45, "huang_rhys_factor": 20.7, "classical_barrier_to_nonradiative_capture_eV": 0.99, "emission_peak_if_radiative_eV": 1.93, "emission_width_at_300_K_eV": 0.58}}, "structure": {"cell": {"a": 5.169, "c": 13.962}, "sites": [["Mg", "4d", "1/3", "2/3", 0.0175], ["Mg", "4d", "1/3", "2/3", 0.3131], ["Sb", "4c", 0, 0, 0.1441], ["O", "6f", 0.2864, 0, 0.25], ["O", "12g", 0.0288, 0.3525, 0.9144]], "relaxed_in": "r²SCAN", "starting_structure": "a calculated one from the Alexandria database"}, "ground_state": {"method": "r²SCAN", "program": "our DFT code", "energy_above_hull_meV_per_atom": 0, "magnetic_order": "none"}, "notes_on_the_results": {"notes": ["Aligned by the mean electrostatic potential, HSE06's valence-band top lies 0.87 eV below r²SCAN's, and its conduction-band bottom 0.27 eV above r²SCAN's, whose gap is 3.68 eV with the supercell's settings. These values leave out spin–orbit coupling, which hardly changes the ground state's gap. Unless it is said below, a deep level stays put while those edges move, so its depth changes by that edge's shift.", "The level (+5/+3) takes more than one electron at once (negative U), and there the charge +4 lies 0.14 eV higher. The level (+3/+1) takes more than one electron at once, but there the charge +2 lies 0.10 eV higher, so near that a negative U isn't shown.", "At a charge of +3, it has 6 O at 2.12 to 2.41 Å, and one Mg atom has moved 3.0 Å away from it. At a charge of +1, it has 4 O at 1.97 to 2.28 Å, and one Mg atom has moved 3.0 Å away from it. At a charge of +5, it has 6 O at 1.95 to 2.08 Å, and one Mg atom has moved 3.1 Å away from it.", "From its element at 0 K, whatever else that would form, it costs 0.41 eV less.", "At a charge of +5 the defect can capture an electron from the conduction-band bottom, which frees 2.87 eV. The atoms then move, by 2.5 amu^½ Å in mass-weighted distance, and give 0.94 eV to phonons, so the emission peaks at 1.93 eV. Of that relaxation, 0.31 eV is the correction for the cell's size, mostly for the ions' polarisation beyond it. The motion and its forces are only those within the cell. By the forces that set off that motion, the phonons' mean energy is 45 meV, and so the Huang–Rhys factor is 21. That makes the band 0.49 eV wide at half its height in the cold, and 0.58 eV at 300 K. The two states' parabolas cross 0.99 eV up, which is the classical barrier to capture without light. Any error in HSE06's gap passes into these energies. This capture is at the level (+5/+4), 1.95 eV above the valence-band top and 2.87 eV below the conduction-band bottom. That isn't among the levels above, since the state at a charge of +4 misses being stable by 0.14 eV where it comes nearest. In that state, with one unpaired electron and 73% of the atoms' spin on one Sb and three O, it has 6 O at 2.06 to 2.23 Å, and one Mg atom has moved 3.1 Å away from it. Stiff modes rule the phonons' mean energy, so the Huang–Rhys factor is a lower bound. In our tests in GaN, this method's emission peaks were 0.15 to 0.9 eV too low.", "No run was made at a negative charge, since the search stops where PBEsol shows no level of the defect's own for more electrons, so such a state isn't ruled out. At a charge of +5 the correction for the cell's size is 6.0 eV. It takes the charge as a point, and hasn't been tested here at so high a charge, so what rests on that state is less sure than usual. No search was made for a distortion that traps its electron on the host's atoms, and one so light is taken to stay free.", "No charge more negative than +1 was calculated. The defect may rearrange again to take more carriers, so which of those are stable isn't known.", "These numbers aren't settled, and are only for information. With the Fermi level at the valence-band top, the formation energy came out at 8.12 eV at a charge of 0. Counted from the valence-band top, the runs put the level (+1/0) at 4.76 eV.", "O₂ is taken as no richer than at 1000 K and 1 bar, and all else is at 0 K. With the Fermi level less than 1.46 eV above the valence-band top its energy is below zero, so it would form until it had pushed the Fermi level back.", "The size correction reaches 6.0 eV, so the energy at a charge of +5, +4 and +3 is less sure. Each charge's spin was chosen at a k-point that splits degenerate levels, and in PBEsol unless another came close there, so a higher one may be the true one. Only its likeliest places were calculated, so a lower one may have been missed. At a charge of +3, +1 and +5 it has pushed one Mg so far that it may have taken that atom's site, and left that atom as the interstitial. The two may then cost less apart. Only the nearest neighbours are listed, so longer bonds may be left out. HSE06 often makes so wide a gap too narrow, by a few tenths of an eV or, in the widest, by over 2 eV, so levels may lie further from one edge or both than is given, and one just inside the true gap may be missed. The edges' error also passes into the formation energies of charged states, and of those with a shallow or localised carrier."], "on_the_method": {"known_error": "This sort of defect wasn't checked systematically, but donors' levels deeper than 0.1 eV were 0.4 eV from measured ones on average, and anion vacancies' 0.6 eV; formation energies were 0.5 eV off for Schottky and Frenkel pairs, nearly all in halides, and a like calculation of neutral oxygen vacancies was 0.8 eV off."}}, "run_times": {"this_property": ["Our DFT code, HSE06 single point (30 atoms, 36 k-points): 46 s on 16 vCPUs (AMD EPYC).", "Our DFT code, r²SCAN single point with band energies (30 atoms, 72 k-points, bands at 4 k-points): 16 s on 4 vCPUs (AMD EPYC).", "Our DFT code, r²SCAN DFPT Γ-point phonons, permittivity and Born charges with their ground state (30 atoms, 36 k-points, further k-points of its own for the field's response): 64 s on 16 vCPUs (AMD EPYC).", "pydefect, finite-size charge corrections, 26 runs: 2 to 4 s each on 4 vCPUs, summing to 68 s.", "Its runs, timed or not, include those on the perfect crystal, and any on an element, but not those behind its hull of competing phases."]}}